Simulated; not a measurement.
{"formula": "Hf2Ni3Si4", "space_group": "Cmce", "property": "electric field gradients and quadrupole couplings", "method": {"name": "r²SCAN", "program": "our DFT code", "known_error": "In our tests on 74 crystals, 83 quadrupole couplings of various elements lay typically 10% from the measured ones, and within 25% four times in five, though small ones can be far off."}, "notes": ["The gradients are for atoms at rest. Vzz is the tensor's principal value of largest size. A coupling is the size of eQVzz/h, for the isotope's tabulated quadrupole moment Q (Stone, IAEA, INDC(NDS)-0833, 2021). A site's number counts its element's sites in the structure's order.", "Spin–orbit coupling is left out, which can move the gradients at and beside Hf. In our tests it moved some heavy elements' by next to nothing, and Bi's in Bi₂Se₃ by over half."], "caution": "Some of these results are doubtful; see the notes after them.", "structure": {"cell": {"a": 5.15, "b": 13.583, "c": 6.825}, "sites": [["Hf", "8f", 0, 0.1038, 0.4017], ["Ni", "4a", 0, 0, 0], ["Ni", "8e", 0.25, 0.2709, 0.25], ["Si", "8e", 0.25, 0.4381, 0.25], ["Si", "8f", 0, 0.1815, 0.022]], "relaxed_in": "r²SCAN", "starting_structure": "a calculated one from the Materials Project"}, "values": {"sites": {"Hf": {"Vzz_1e21_V_per_m2": -16.2, "asymmetry": 0.97, "Vzz_axis": "at 43° to its shortest bond (to Si)", "isotope": "177Hf", "quadrupole_coupling_size_MHz": 1323, "highest_NQR_line_MHz": 255}, "Ni1": {"Vzz_1e21_V_per_m2": -1.85, "asymmetry": 0.27, "isotope": "61Ni", "quadrupole_coupling_size_MHz": 7.25, "highest_NQR_line_MHz": 3.67}, "Ni2": {"Vzz_1e21_V_per_m2": -1.37, "asymmetry": 0.51, "isotope": "61Ni", "quadrupole_coupling_size_MHz": 5.35, "highest_NQR_line_MHz": 2.79}, "Si1": {"Vzz_1e21_V_per_m2": 3.47, "asymmetry": 0.01}, "Si2": {"Vzz_1e21_V_per_m2": -2.28, "asymmetry": 0.75}}}, "ground_state": {"method": "r²SCAN", "program": "our DFT code", "energy_above_hull_meV_per_atom": 0, "magnetic_order": "none"}, "notes_on_the_results": {"notes": ["The gradient at Ni1 and Ni2 is less sure than the known error says. In our repeats of gradients over 0.3 × 10²¹ V/m² that passed our other checks, our DFT code's and VASP's sizes differed by over a quarter at 17 of 48 sites of Ni and 12 of 44 of Ir, against 4% of all others.", "At Ni1, Ni2, Si1 and Si2, a coarser mesh of k-points may change the gradient by up to a quarter, or by 0.04 × 10²¹ V/m² where it is small.", "Where the asymmetry is near 1, Vzz's sign and axis say little."]}, "run_times": {"this_property": ["Our DFT code, r²SCAN single point with electric field gradients, 2 runs (18 atoms): 13 s (360 k-points) and 32 s (900 k-points) on 16 vCPUs (AMD EPYC)."]}}